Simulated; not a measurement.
{"formula": "Ti5Sb3N", "space_group": "P6_3/mcm", "property": "Bader charges", "method": {"name": "r²SCAN, with Bader's analysis of the density", "program": "our DFT code", "known_error": "In our tests on over 100 crystals, our DFT code's and VASP's mean charges of an element differed by 0.01 e in the median, and by about 0.3 e at most, in perchlorates, where our DFT code's match a calculation with all the electrons."}, "notes": ["Sites are numbered by element in the order of the structure's list, and are given only where an element's atoms differ by 0.05 e or more.", "A Bader charge is not an oxidation state: in a salt it's usually smaller, and in an alloy it also counts how the atoms share the space.", "Our own script averages the atoms' charges, and gives any maximum of the density on a bond between two like atoms of a non-metal or metalloid to those atoms.", "Electrons between the atoms, as in an electride, count as an atom's unless the density has a maximum there.", "The values leave out spin–orbit coupling."], "caution": "The crystal's structure or ground state is in some doubt; see the notes after the results.", "structure": {"cell": {"a": 7.922, "c": 5.54}, "sites": [["Ti", "4d", "1/3", "2/3", 0], ["Ti", "6g", 0.2076, 0, 0.25], ["Sb", "6g", 0.5962, 0, 0.25], ["N", "2b", 0, 0, 0]], "relaxed_in": "r²SCAN", "starting_structure": "a calculated one from the Alexandria database"}, "values": {"mean_charges_e": {"Ti": 1.24, "Sb": -1.47, "N": -1.8}, "charges_of_unlike_sites_e": {"Ti1": 1.03, "Ti2": 1.38}, "mean_basin_volumes_Å3": {"Ti": 11.1, "Sb": 27.8, "N": 11.6}}, "ground_state": {"method": "r²SCAN", "program": "our DFT code", "energy_above_hull_meV_per_atom": 49, "magnetic_order": "ferromagnetic", "kind_of_order_is_decided_in_this_method": false}, "notes_on_the_results": {"notes": ["The remaining notes are on the crystal's structure and ground state.", "The magnetic order is undecided, since the lowest states are too close to rank with confidence. DFT often gives a metal weak moments that the real one lacks, so this one's may not be real."]}, "run_times": {"this_property": ["Our DFT code, r²SCAN single point with Bader charges (18 atoms, 441 k-points, spin-polarised): 41 s on 16 vCPUs (AMD EPYC)."]}}